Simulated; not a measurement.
{"title": "Dissociative adsorption, on bare amorphous InGaZnO₄: SiH₂(NEt₂)₂ dissociates at its bond to NEt₂", "sort": "dissociative adsorption", "process": "Steps of this sort occur in chemical vapour and atomic layer deposition. These molecules and this surface are one of many combinations that were calculated for comparison, and need not be a working process.", "equation": "SiH₂(NEt₂)₂ → SiH₂(NEt₂)* + NEt₂*", "notation": "A star marks what is bound to the surface. NEt₂ is diethylamido.", "surface": "bare amorphous InGaZnO₄", "molecules": ["SiH₂(NEt₂)₂, bis(diethylamino)silane (BDEAS)"], "series": [{"series": "on several surfaces: SiH₂(NEt₂)₂ dissociates at its bond to NEt₂", "what_changes": "the surface", "here": "bare amorphous InGaZnO₄"}, {"series": "on bare amorphous InGaZnO₄: SiH₂L₂ dissociates at its bond to L", "what_changes": "the ligand L", "here": "NEt₂"}], "method": {"slab": "The slab was cut from a glass that the learned potential PET-MAD-S 1.6 quenched from the melt, and that r²SCAN+rVV10 relaxed to zero stress. Its lower part is held, and carries three split water molecules. That potential placed the water, and annealed the slab, and r²SCAN+rVV10 then chose among several forms. This is one patch of 1.2 nm² of one glass, whose sites differ from each other and from other patches'. For this record DFT relaxed all but the 49 held atoms of the slab's 93 (Ga₁₂In₁₂Zn₁₂H₆O₅₁), in a periodic cell of 10.83 by 10.76 Å at 88° (1.16 nm²) that is 30 Å high. Any DFT that went into making the slab beforehand, as for its lattice constants, was done in our DFT code, another plane-wave PAW code.", "dft": "Plane-wave PAW DFT in VASP 6.6.1, with a cutoff of 500 eV, the Γ point alone, Gaussian smearing of 0.01 eV and a dipole correction. Each gas is one molecule in a box, at the same cutoff. The PAW datasets are VASP's C_GW_new, Ga_d, H_GW, In_d, N_GW_new, O_GW_new, Si and Zn_GW, whose projectors are applied in real space on slabs. Structures were converged on r²SCAN+rVV10's own forces, to 0.03 eV/Å unless a doubt says otherwise, by our optimiser, in which a learned potential only chooses the next point. Each energy is then a single point from a fresh start, with its total moment held at a whole number. Where a closed shell on a slab had orbitals that polarise easily, or a narrow gap, a start with opposed moments was tried too, and a triplet if that won, if the gap was narrow or, in r²SCAN+rVV10, if one atom had filled and empty levels close together. A molecule with a small gap was tried at other total moments. Other methods began from r²SCAN+rVV10's moments, and on a slab kept an open shell's total. The lowest state is given, and that search can miss a lower one. The values in HSE06-D3(BJ), rev-vdW-DF2 and RPBE are such single points on r²SCAN+rVV10's structures, and not those methods' own minima or saddles. RPBE has no dispersion term, so can put a state that dispersion binds, as it does a large adsorbed molecule, far too high. Short launches in RPBE start each run, seed its spins, and print the charges of r²SCAN+rVV10's orbitals, which they then hold still. Their energies and forces, of which VASP can warn, aren't used.", "search": "Paths were searched with the potential PET-MAD (PET-MAD-S 1.6, learned from r²SCAN without spin), with D3(BJ) added. From 16 choices of reacting atoms it relaxed 280 poses with the bonds half made, tried to climb from 34 of them to saddles, and drove the bonds from 20 other starts, and found 15 paths, repeats included. The choices were of these sorts: with the molecule's Si brought to an O atom bonded to two Ga, and its N to a Zn atom bonded to three O; with the molecule's Si brought to an O atom bonded to one Ga and one In, and its N to an In atom bonded to four O, across the bond between those; with the molecule's Si brought to an O atom bonded to one Ga and one In, and its N to a Ga atom bonded to four O; with the molecule's Si brought to an O atom bonded to two Ga, and its N to a Ga atom bonded to four O, across the bond between those; with the molecule's Si brought to an O atom bonded to two Ga and one Zn, and its N to a Zn atom bonded to three O, across the bond between those; with the molecule's Si brought to an O atom bonded to three Zn, and its N to a Zn atom bonded to three O, across the bond between those; with the molecule's Si brought to an O atom bonded to one Ga and one In, and its N to a Ga atom bonded to four O, across the bond between those; with the molecule's Si brought to an O atom bonded to one Ga, one In and one Zn, and its N to a Zn atom bonded to three O, across the bond between those. A second learned potential made 187 further searches for saddles and relaxed 200 poses of the adsorbed gas. The path that is given began as the second potential's proposal. 3 of the lowest paths were then tried in DFT. The record gives one that runs downhill from the gas if there is one, and otherwise the lowest, preferring those without side reactions. Each saddle has a negative curvature in DFT, and was followed down on both sides. A lower path, or another reaction altogether, may exist. Any barrier between the gas and the path's start wasn't searched for in DFT.", "zero_point_terms": "They are harmonic, from the vibrations of 17 atoms at and around the reacting bonds, with all the others held. Each is for r²SCAN+rVV10's own states, and needn't suit a method whose value is between others. None is given for a value whose free molecule isn't wholly among those atoms. DFT's are from central differences of 0.03 Å, which soften the turning of an X–H, so that a free H₂'s or HF's reads up to about 200i cm⁻¹. "}, "known_errors": ["This sort of step missed our check against measurements. Against 2 measured activation energies of water's and methanol's sticking on Si(001), with zero-point terms added, r²SCAN+rVV10 was off by 0.45 eV on average (123% of their mean size), and too low in each. On the same structures the error was 0.27 eV (74%) in HSE06-D3(BJ), 0.33 eV (92%) in rev-vdW-DF2, 0.15 eV (40%) in RPBE. An apparent activation energy of sticking is only a rough measure of the saddle's energy from the gas. No precursor was checked. These checks, and any counts of repeated searches, are from calculations in our DFT code, another code. On our DFT code's structures for 81 cases, VASP's barriers and energies differed from that code's by a mean 0.016 eV in r²SCAN+rVV10 (1.4% of their mean size), by 0.009 eV or less in HSE06-D3(BJ) and RPBE (under 1%), and by 0.031 eV in rev-vdW-DF2 (3%). In the 38 quickest of 64 cases that were repeated whole, r²SCAN+rVV10's values differed by a median 0.013 eV (1%). But three of those searches ended with another path or site, and had values up to fourfold, or 1.5 eV, apart.", "In 97 random steps of this kind, searched with one potential, a second search with twice the tries found a path more than 0.1 eV lower, or one with no barrier, in 16, where barriers averaged 0.9 eV. Three slower ones hadn't ended, and neither search can find a mechanism that wasn't among its routes.", "In our DFT code, a finer k-mesh moved barriers and reaction energies by under 0.01 eV on average (under 1%), and by 0.17 eV at most.", "Energies are electronic ones, extrapolated to no smearing, with no zero-point, thermal or entropy terms and no spin–orbit coupling. They hold for this slab and coverage, and the slab's size wasn't varied for this case."], "doubts": ["Some of these results are doubtful; see the notes after them."], "reacting_bonds": {"site_and_mechanism": "with the molecule's Si brought to an O atom bonded to three Zn, and its N to a Zn atom bonded to three O, across the bond between those", "bonds_to_form": ["Si94–O61", "N114–Zn73"], "bonds_to_break": ["Si94–N114"], "bonds_free_to_break_or_stay": ["O61–Zn73"]}, "outcome": "One saddle was found on the path.", "values": [{"quantity": "barrier", "definition": "The energy of the saddle less that of the path's start.", "eV": null}, {"quantity": "saddle's energy from the gas", "definition": "The energy of the saddle less that of the reactants apart. It's negative where the saddle lies below the gas's level.", "eV": {"r²SCAN+rVV10": -1.94, "HSE06-D3(BJ)": -1.86, "rev-vdW-DF2": -1.48, "RPBE": 0.84}, "agreement": "The slab's 3 methods with dispersion agree on the sign, and span 0.46 eV, or 24% of r²SCAN+rVV10's value. RPBE, without dispersion, has the opposite sign to r²SCAN+rVV10."}, {"quantity": "reverse barrier", "definition": "The energy of the saddle less that of the path's end.", "eV": {"r²SCAN+rVV10": 0.36, "HSE06-D3(BJ)": 0.31, "rev-vdW-DF2": 0.3, "RPBE": 0.19}, "agreement": "The slab's 3 methods with dispersion span 0.06 eV, or 17% of r²SCAN+rVV10's value.", "zero_point_term_to_add_eV": {"r²SCAN+rVV10": 0.01}}, {"quantity": "largest rise", "definition": "Each method's own largest rise from one state to a later one, between the reactants and the products, among the states that it calculated. In r²SCAN+rVV10 it's from the path's start to the saddle.", "eV": null}, {"quantity": "adsorption energy", "definition": "The energy of the path's start less that of the reactants apart. It's negative where the gas binds. In that state O61–Si94 formed already, though none of the step's bonds has parted. The value includes a change of the surface's own, in which O61–Zn73 and O67–Ga83 parted. Only places near the reacting sites were searched.", "eV": null}, {"quantity": "reaction energy", "definition": "The energy of the path's end less that of the reactants apart. It's negative where the step releases energy. The product is the minimum in which this path ends, and may not be the lowest.", "eV": {"r²SCAN+rVV10": -2.3, "HSE06-D3(BJ)": -2.17, "rev-vdW-DF2": -1.79, "RPBE": 0.65}, "agreement": "The slab's 3 methods with dispersion agree on the sign, and span 0.51 eV, or 22% of r²SCAN+rVV10's value. RPBE, without dispersion, has the opposite sign to r²SCAN+rVV10."}, {"quantity": "reaction energy to the lowest product found", "definition": "The same equation's energy, to the lowest product of a separate search over sites and conformers, which a learned potential proposed and DFT relaxed. No path to that product was calculated. This case's series take this value. Its route or site, before it relaxed: with the molecule's Si brought to an O atom bonded to two Ga, and its N to a Ga atom bonded to four O, across the bond between those. In it O66 is bonded to Si94 and Ga83; Ga81 is bonded to O67, N114, O79 and O69; Si94 is bonded to H96, H95, O66 and N99; N114 is bonded to C115, C113 and Ga81.", "eV": {"r²SCAN+rVV10": -3.31, "HSE06-D3(BJ)": -3.38, "rev-vdW-DF2": -2.83, "RPBE": -0.75}, "agreement": "The slab's 3 methods with dispersion agree on the sign, and span 0.55 eV, or 17% of r²SCAN+rVV10's value. RPBE, without dispersion, has the same sign as r²SCAN+rVV10."}], "notes": ["The first search's path had its top at -1.94 eV from the reactants apart in r²SCAN+rVV10, and a saddle at which none of the step's bonds was clearly changing. So the search was repeated from another seed. That gave no path, so this record gives the first.", "No rate is given, since the barrier or the vibrations that were calculated don't support one.", "HSE06-D3(BJ)'s exact exchange is on VASP's coarser grid (PRECFOCK = Fast). "], "states": {"about": "All of these are r²SCAN+rVV10's, unless a key names another method. An atom's number is its place in the cell, and a bonded neighbour is any atom within about 1.3 times the sum of the covalent radii, which at a saddle can be a mere contact. Energies count from the surface before the step, with any arriving gas far away. An imaginary wavenumber is from DFT's curvature along a direction that the optimiser's model gave, so its size is roughly a lower limit. A slab's gap and edges are those of the whole thin slab at its k-points, surface states and underside included, so they aren't the material's own. Where a molecule has no bound empty level, its LUMO is a state of its box. The dipole is the whole cell's, and is positive where its positive end is on top. Bader's charges are from VASP's smooth valence density, in basins that critic2 found, and in tests lay up to 0.23 e from those of our DFT code (about 6% of Si's, and 10% of H's). ", "in_order": [{"state": "the surface before the step", "is": "a minimum", "lengths_Å": {"O61–Zn73": 1.83}, "bonded_neighbours_Å": {"O61": "Zn73 1.83, Zn75 1.91, Zn60 1.93", "Zn73": "O69 1.82, O61 1.83, O80 2.07"}, "bader_charges_e": {"O61": -1.19, "Zn73": 1.25}, "gap_eV": {"r²SCAN+rVV10": 1.92, "HSE06-D3(BJ)": 2.99}, "band_edges_from_the_vacuum_eV": {"r²SCAN+rVV10": {"highest_filled": -7.24, "lowest_empty": -5.32}, "HSE06-D3(BJ)": {"highest_filled": -8.03, "lowest_empty": -5.04}}, "dipole_e_Å": -1.21}, {"state": "the arriving gas", "is": "a molecule of SiC₈H₂₂N₂", "lengths_Å": {"Si94–N114": 1.71}, "bonded_neighbours_Å": {"Si94": "H95 1.49, H96 1.49, N99 1.71, N114 1.71", "N114": "C113 1.46, C115 1.46, Si94 1.71"}, "bader_charges_e": {"Si94": 2.86, "N114": -1.55}, "homo_lumo_gap_eV": {"r²SCAN+rVV10": 4.8, "HSE06-D3(BJ)": 5.16}}, {"state": "the path's start", "is": "a minimum", "lengths_Å": {"Si94–O61": 1.67, "N114–Zn73": 1.96, "Si94–N114": 2.02, "O61–Zn73": 2.45}, "bonded_neighbours_Å": {"O61": "Si94 1.67, Zn60 2.01, Zn75 2.03", "Zn73": "O69 1.85, O80 2.00, N114 1.96", "Si94": "H96 1.48, H95 1.49, O61 1.67, N114 2.02, N99 2.07", "N114": "C115 1.49, C113 1.49, Zn73 1.96, Si94 2.02"}, "bader_charges_e": {"O61": -1.47, "Zn73": 1.23, "Si94": 2.85, "N114": -1.32, "sum over the atoms from the gas": 0.4}, "gap_eV": {"r²SCAN+rVV10": 2.04, "HSE06-D3(BJ)": 2.93}, "dipole_e_Å": -0.31, "other_bonds_since_the_reactants": "Ga45–O67 and Ga83–N99 formed, and O67–Ga83 parted"}, {"state": "the saddle", "is": "a saddle", "energy_eV": -1.94, "lengths_Å": {"Si94–O61": 1.62, "N114–Zn73": 1.85, "Si94–N114": 3.02, "O61–Zn73": 3.21}, "angles_deg": {"N114–Si94–O61": 86, "Zn73–O61–Si94": 95, "Si94–N114–Zn73": 96, "O61–Zn73–N114": 77}, "bonded_neighbours_Å": {"O61": "Si94 1.62, Zn75 1.98, Zn60 2.00", "Zn73": "O69 1.84, O80 2.04, N114 1.85", "Si94": "H95 1.46, H96 1.48, O61 1.62, N99 1.83", "N114": "C115 1.46, C113 1.47, Zn73 1.85"}, "bader_charges_e": {"O61": -1.49, "Zn73": 1.16, "Si94": 2.87, "N114": -1.2, "sum over the atoms from the gas": 0.46}, "gap_eV": {"r²SCAN+rVV10": 0.73, "HSE06-D3(BJ)": 1.61}, "dipole_e_Å": -0.46, "other_bonds_since_the_reactants": "Ga45–O67 and Ga83–N99 formed, and O67–Ga83 parted"}, {"state": "the path's end", "is": "a minimum", "energy_eV": -2.3, "lengths_Å": {"Si94–O61": 1.62, "N114–Zn73": 1.86, "Si94–N114": 3.68, "O61–Zn73": 2.89}, "bonded_neighbours_Å": {"O61": "Si94 1.62, Zn75 1.99, Zn60 2.03", "Zn73": "O69 1.85, O80 2.05, N114 1.86", "Si94": "H95 1.47, H96 1.48, O61 1.62, N99 1.81", "N114": "C115 1.46, C113 1.46, Zn73 1.86"}, "bader_charges_e": {"O61": -1.49, "Zn73": 1.17, "Si94": 2.87, "N114": -1.2, "sum over the atoms from the gas": 0.44}, "gap_eV": {"r²SCAN+rVV10": 0.67, "HSE06-D3(BJ)": 1.58}, "dipole_e_Å": -0.47, "other_bonds_since_the_reactants": "Ga45–O67 and Ga83–N99 formed, and O67–Ga83 parted"}]}, "structures": {"about": "Positions in Å of the reacting groups and the atoms that hold them, with the vacuum along +z. The slab is periodic in its plane, so two bonded atoms may be printed a cell apart. The minima and saddles are r²SCAN+rVV10's.", "the path's start": "Zn60 4.12 8.65 14.17; O61 3.02 8.98 15.82; O69 -0.25 6.87 16.49; Zn73 0.72 8.45 16.48; Zn75 1.90 10.38 14.88; O80 0.06 9.64 15.02; Ga83 6.69 9.11 15.89; Si94 3.41 9.53 17.34; H95 3.23 11.00 17.34; H96 3.73 8.44 18.30; C97 5.25 12.18 18.52; C98 5.61 11.42 17.25; N99 5.45 9.92 17.30; C100 5.99 9.41 18.61; C101 7.42 9.81 18.93; H102 4.25 11.93 18.90; H103 5.96 12.04 19.33; H104 5.23 13.24 18.25; H105 5.00 11.77 16.42; H106 6.64 11.66 16.98; H107 5.33 9.76 19.41; H108 5.92 8.32 18.59; H109 7.58 10.89 18.95; H110 8.12 9.34 18.23; H111 7.67 9.42 19.93; C112 1.14 11.60 19.27; C113 0.80 10.73 18.07; N114 1.50 9.42 17.99; C115 1.35 8.63 19.24; C116 -0.09 8.37 19.65; H117 2.22 11.70 19.39; H118 0.73 11.20 20.20; H119 0.73 12.60 19.11; H120 -0.29 10.57 18.05; H121 1.03 11.28 17.15; H122 1.87 7.68 19.09; H123 1.89 9.14 20.06; H124 -0.62 9.29 19.91; H125 -0.64 7.86 18.86; H126 -0.11 7.72 20.53", "the saddle": "Zn60 4.18 8.75 14.10; O61 3.34 9.26 15.83; O69 -0.28 6.89 16.45; Zn73 0.34 8.60 16.75; Zn75 1.92 10.36 14.99; O80 0.06 9.65 15.03; Ga83 6.84 9.12 15.82; Si94 3.89 9.49 17.34; H95 3.29 10.67 17.97; H96 3.83 8.25 18.14; C97 5.41 12.26 18.51; C98 5.71 11.48 17.24; N99 5.66 9.96 17.33; C100 6.25 9.50 18.64; C101 7.68 9.95 18.86; H102 4.45 12.00 18.95; H103 6.18 12.14 19.27; H104 5.36 13.31 18.22; H105 5.00 11.77 16.45; H106 6.70 11.76 16.87; H107 5.62 9.87 19.45; H108 6.21 8.41 18.65; H109 7.81 11.03 18.75; H110 8.36 9.43 18.17; H111 7.99 9.68 19.87; C112 1.10 11.93 19.25; C113 0.44 11.01 18.22; N114 0.97 9.65 18.13; C115 1.17 8.97 19.41; C116 -0.09 8.75 20.24; H117 2.18 11.97 19.13; H118 0.89 11.60 20.27; H119 0.71 12.94 19.13; H120 -0.65 11.03 18.43; H121 0.55 11.49 17.23; H122 1.63 8.00 19.21; H123 1.90 9.54 20.01; H124 -0.57 9.69 20.50; H125 -0.81 8.13 19.69; H126 0.16 8.23 21.17", "the path's end": "Zn60 4.17 8.72 14.04; O61 3.06 8.88 15.74; O69 -0.17 6.93 16.37; Zn73 0.36 8.66 16.75; Zn75 1.90 10.32 15.00; O80 0.00 9.70 15.02; Ga83 6.85 9.09 15.83; Si94 3.96 8.41 17.01; H95 3.21 8.39 18.27; H96 4.61 7.11 16.73; C97 3.90 11.45 18.09; C98 4.91 11.00 17.05; N99 5.34 9.57 17.20; C100 5.90 9.31 18.58; C101 7.03 10.24 18.96; H102 2.94 10.93 17.99; H103 4.26 11.30 19.11; H104 3.76 12.53 17.97; H105 4.50 11.12 16.04; H106 5.81 11.63 17.07; H107 5.09 9.38 19.30; H108 6.27 8.28 18.57; H109 6.71 11.29 19.00; H110 7.87 10.15 18.27; H111 7.39 9.96 19.95; C112 0.43 12.10 19.20; C113 0.10 11.14 18.06; N114 0.76 9.84 18.12; C115 0.76 9.21 19.44; C116 -0.61 8.90 20.02; H117 1.51 12.21 19.33; H118 0.01 11.77 20.15; H119 0.03 13.09 18.96; H120 -1.01 11.07 18.03; H121 0.40 11.63 17.12; H122 1.33 8.28 19.37; H123 1.31 9.85 20.15; H124 -1.18 9.81 20.20; H125 -1.19 8.27 19.33; H126 -0.52 8.37 20.97"}, "notes_on_the_results": {"doubts": ["In the saddle the molecule comes within 2.4 Å of its periodic image, so the values are those of a crowded layer.", "At the saddle none of the step's own bonds is clearly forming or breaking: each is either well beyond a bond's length or little changed by the unstable mode, in which H95 moves most. So it's either a very loose saddle or that of another motion on the way, such as a group's turning. Values that rest on it are this path's, and a better path may lie lower."]}, "run_times": ["search for the step's paths with the learned potential PET-MAD and D3(BJ), 2 runs (126 atoms): 7,669 to 7,941 s each on 16 vCPUs (AMD EPYC, Intel Xeon).", "first guesses at the step's saddles with the learned potential PET-MAD and D3(BJ), 2 runs (126 atoms): 365 to 566 s each on 16 vCPUs (AMD EPYC, Intel Xeon).", "searches for saddles and their ends with a learned potential, and not DFT, 6 runs (126 atoms): 41 to 441 s each on one shared H100.", "turning groups about their bonds, with no energies, 2 runs: 3 s each on 4 vCPUs (AMD EPYC).", "relaxations with a learned potential, and not DFT, 3 runs (126 atoms): 29 to 51 s each on one shared H100.", "checks of the proposed structures with the learned potential PET-MAD and D3(BJ), 3 runs (126 atoms): 21 to 1,063 s each on 8 vCPUs (AMD EPYC).", "r²SCAN+rVV10 relaxation in VASP, with the learned potential PET-MAD choosing the steps, 15 runs (93 to 126 atoms): 995 to 4,845 s each on 32 vCPUs (AMD EPYC, Intel Xeon).", "r²SCAN+rVV10 single point in VASP, after a rough start in RPBE, 17 runs (93 to 126 atoms): 605 to 1,964 s each on 32 vCPUs (AMD EPYC, Intel Xeon).", "r²SCAN+rVV10 relaxation of a molecule in VASP, with the learned potential PET-MAD choosing the steps, 2 runs (33 atoms): 1,244 to 4,027 s each on 8 vCPUs (AMD EPYC).", "r²SCAN+rVV10 single point of a molecule in VASP, after a rough start in RPBE (33 atoms): 244 s on 8 vCPUs (AMD EPYC).", "r²SCAN+rVV10 search for saddles and their ends in VASP, with the learned potential PET-MAD choosing the steps, 3 runs (126 atoms): 36,144 to 86,528 s each on 32 vCPUs (AMD EPYC, Intel Xeon).", "search for the lowest product with the learned potential PET-MAD and D3(BJ) (126 atoms): 621 s on 16 vCPUs (AMD EPYC).", "rev-vdW-DF2 single point in VASP, after a rough start in RPBE, 7 runs (93 to 126 atoms): 626 to 8,677 s each on 16 vCPUs (AMD EPYC, Intel Xeon).", "RPBE single point in VASP, after a rough start in RPBE, 7 runs (93 to 126 atoms): 370 to 1,157 s each on 16 vCPUs (AMD EPYC, Intel Xeon).", "HSE06-D3(BJ) single point in VASP, after a rough start in RPBE, 7 runs (93 to 126 atoms): 979 to 1,928 s each on 32 vCPUs (AMD EPYC, Intel Xeon).", "rev-vdW-DF2 single point of a molecule in VASP, after a rough start in RPBE (33 atoms): 1,182 s on 8 vCPUs (Intel Xeon).", "RPBE single point of a molecule in VASP, after a rough start in RPBE (33 atoms): 104 s on 8 vCPUs (Intel Xeon).", "HSE06-D3(BJ) single point of a molecule in VASP, after a rough start in RPBE (33 atoms): 147 s on 8 vCPUs (AMD EPYC).", "r²SCAN+rVV10 force constants by finite differences in VASP, 6 runs (93 to 126 atoms): 7,015 to 24,630 s each on 32 vCPUs (AMD EPYC, Intel Xeon).", "r²SCAN+rVV10 force constants by finite differences in VASP, 2 runs (33 atoms): 7,094 to 12,337 s each on 8 vCPUs (AMD EPYC, Intel Xeon)."]}